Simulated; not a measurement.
{"formula": "Na2DyWO4(PO4)", "space_group": "Ibca", "property": "electric field gradients and quadrupole couplings", "method": {"name": "r²SCAN", "program": "our DFT code", "known_error": "In our tests on 74 crystals, 83 quadrupole couplings of various elements lay typically 10% from the measured ones, and within 25% four times in five, though small ones can be far off."}, "notes": ["The gradients are for atoms at rest. Vzz is the tensor's principal value of largest size. A coupling is the size of eQVzz/h, for the isotope's tabulated quadrupole moment Q (Stone, IAEA, INDC(NDS)-0833, 2021). A site's number counts its element's sites in the structure's order.", "Spin–orbit coupling is left out, which can move the gradients at and beside W. In our tests it moved some heavy elements' by next to nothing, and Bi's in Bi₂Se₃ by over half.", "We haven't compared a gradient at W with measurement, so the known error doesn't cover it.", "Any hyperfine field from the 4f moments of Dy is left out.", "The remaining notes are on the crystal's structure and ground state.", "Dy is calculated as trivalent, with its 4f electrons held in the core, so their moment and levels are left out. Its PAW file is pslibrary's, regenerated with an added f projector that was set by agreement with VASP.", "The gap in r²SCAN is usually too narrow, but the 4f levels that are left out, above all Pr's and Tb's, can really lie inside a wide gap, and make the real one narrower still.", "The ground state's values with spin–orbit coupling are our DFT code's without it, plus the changes that VASP finds in r²SCAN, since our DFT code can't add it with our PAW files that hold 4f electrons in the core."], "caution": "Some of these results are doubtful; see the notes after them.", "values": {"sites": {"Na": {"Vzz_1e21_V_per_m2": -1.62, "asymmetry": 0.45, "Vzz_axis": "towards a neighbouring O", "isotope": "23Na", "quadrupole_coupling_size_MHz": 4.08, "highest_NQR_line_MHz": 2.11}, "Dy": {"Vzz_1e21_V_per_m2": null}, "W": {"Vzz_1e21_V_per_m2": -11.6, "asymmetry": 0.69}, "P": {"Vzz_1e21_V_per_m2": 1.4, "asymmetry": 0.13}, "O1": {"Vzz_1e21_V_per_m2": 1.18, "asymmetry": 0.28, "isotope": "17O", "quadrupole_coupling_size_MHz": 0.732, "highest_NQR_line_MHz": 0.216}, "O2": {"Vzz_1e21_V_per_m2": 8.17, "asymmetry": 0.16, "isotope": "17O", "quadrupole_coupling_size_MHz": 5.06, "highest_NQR_line_MHz": 1.51}, "O3": {"Vzz_1e21_V_per_m2": -2.37, "asymmetry": 0.95, "isotope": "17O", "quadrupole_coupling_size_MHz": 1.47, "highest_NQR_line_MHz": 0.392}, "O4": {"Vzz_1e21_V_per_m2": 7.55, "asymmetry": 0.17, "isotope": "17O", "quadrupole_coupling_size_MHz": 4.67, "highest_NQR_line_MHz": 1.39}}}, "structure": {"cell": {"a": 6.885, "b": 12.09, "c": 17.962}, "sites": [["Na", "16f", 0.0068, 0.0512, 0.1544], ["Dy", "8d", 0.25, 0.3212, 0], ["W", "8e", 0, 0.25, 0.3215], ["P", "8d", 0.25, 0.0684, 0], ["O", "16f", 0.0393, 0.1295, 0.7677], ["O", "16f", 0.0749, 0.1476, 0.0071], ["O", "16f", 0.21, 0.227, 0.3784], ["O", "16f", 0.2393, 0.0074, 0.5684]], "relaxed_in": "r²SCAN", "starting_structure": "a calculated one from the Materials Project"}, "ground_state": {"method": "r²SCAN", "program": "our DFT code", "energy_above_hull_meV_per_atom": 24, "magnetic_order_without_4f_moments": "none"}, "notes_on_the_results": {"notes": ["In 10²¹ V/m², Vzz comes out as −5.41 (asymmetry 0.51) at Dy. That isn't given as a value, since the 4f electrons are frozen as a round shell, which leaves out their own gradient.", "Where the asymmetry is near 1, Vzz's sign and axis say little."]}, "run_times": {"this_property": ["Our DFT code, r²SCAN single point with electric field gradients (52 atoms, 72 k-points): 29 s on 16 vCPUs (AMD EPYC)."]}}